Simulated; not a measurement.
{"material": "Rh₂Sn on Ge(001)", "family": "metallic compounds on silicon and germanium", "design": {"semiconductor": "Ge", "face": "(001)", "contact": "Rh2Sn"}, "name": "Rh₂Sn on Ge(001)", "semiconductor": "Ge", "semiconductor_face": "(001)", "contact": "Rh2Sn", "contact_structure": "relaxed from COD 1522864", "contact_space_group": "Pnma", "spin": "none, so any magnetic order is left out", "terminating_element": null, "segregated_element": null, "method": "Periodic cells of alternating semiconductor and contact, each with two interfaces and its own orientation of the contact, which takes the strain. The learned potential PET-MAD chose each cell's endings and arrangement. Our DFT code then relaxed all but the semiconductor's middle in r²SCAN (PAW, 480 eV). A barrier joins r²SCAN's Fermi level to the bulk's HSE06 band edges through the electrostatic potential in that middle, with spin–orbit coupling in the valence edge. It and the interface energy are means of the cell's two interfaces. The interface energy is against the bulk semiconductor and the strained contact, whose strain energy is the learned potential's, at the chemical potentials given, and against the pure element for any added atoms. A relaxation has settled once its forces are under 0.12 eV/Å and the next step promises under 0.03 eV, or once they are under 0.35 eV/Å and two steps have gained under 0.03 eV.", "check_against_measurements": {"summary": "This method failed its comparison with measurements on such contacts. Against published barriers of 12 compound contacts on Si and Ge, half of them sputtered nitrides and most with one reading, it was 0.30 eV off (root mean square). The difference between two contacts was 0.36 eV off, which is worse than the 0.26 eV of predicting none, and had the right sign in only 7 of 18 pairs that differ by 0.2 eV or more. Three of the nitrides, including the worst miss, had an amorphous layer at the interface, which the calculation lacks, but it fails without them too. SiGe and interface energies are unchecked. So these values are this method's, and aren't known to be a real contact's.", "properties": {}}, "known_limit": "In the comparison with measurements, six of the seven contacts on Ge whose electron barriers were calculated under 0.35 eV measure 0.49 to 0.60 eV. So a low calculated electron barrier on Ge, or a high one for holes, is probably not a real contact's.", "notes": ["every interface is clean and at 0 K; the search lets the outer 3 to 4 Å of each crystal mix, which for a reactive metal can take up most or all of the contact, as that may be only 11 Å thick", "the search is short and can miss the lowest arrangement, and the barriers have no image lowering or band bending", "the k-mesh is shifted to leave out the zone's centre, so states at a band's very edge aren't sampled; a negative barrier means that the Fermi level lies in the band, and its size is rough", "VASP supplied the band edges' small steps from the k-mesh to the true extrema, and the spin–orbit shift"], "caution": "Some of these results are doubtful; see the notes after them.", "electron_barrier_eV": 0.61, "hole_barrier_eV": 0.04, "hse06_band_gap_eV": 0.65, "interface_energy_J_per_m2": 0.19, "values_are": "means over the cells", "cells_without_a_result": 0, "barrier_standard_error_eV": 0.1, "barrier_standard_error_is": "from the 0.14 eV by which such a contact's cells usually scatter", "chemical_potentials_against_the_elements_eV": {"Ge": 0.0, "Rh": -0.31, "Sn": -0.62}, "cells": [{"contact_face": "(100)", "contact_strains_percent": [-0.3, -5.0], "area_angstrom2": 64.4, "formula": "Ge71Rh42Sn20", "electron_barrier_eV": 0.56, "hole_barrier_eV": 0.09, "interface_energy_J_per_m2": 0.05, "k_mesh": [4, 4, 1], "largest_force_eV_per_angstrom": 0.035, "relaxation_settled": true, "thickest_mixed_layer_angstrom": 1.3, "contact_atoms": 62, "contact_atoms_over_3.6_angstrom_from_the_semiconductors": 37, "structure_from_the_learned_potential": {"lattice_angstrom": [[8.027, 0.0, 0.0], [0.0, 8.027, 0.0], [-1.708, -3.426, 39.891]], "species": ["Rh", "Rh", "Rh", "Rh", "Sn", "Rh", "Rh", "Sn", "Sn", "Sn", "Rh", "Rh", "Ge", "Rh", "Rh", "Ge", "Ge", "Rh", "Ge", "Ge", "Ge", "Ge", "Ge", "Ge", "Ge", "Ge", "Ge", "Ge", "Ge", "Ge", "Ge", "Ge", "Ge", "Ge", "Ge", "Ge", "Ge", "Ge", "Ge", "Ge", "Ge", "Ge", "Ge", "Ge", "Ge", "Ge", "Ge", "Ge", "Ge", "Ge", "Ge", "Ge", "Ge", "Ge", "Ge", "Ge", "Ge", "Ge", "Ge", "Ge", "Ge", "Ge", "Ge", "Ge", "Ge", "Ge", "Ge", "Ge", "Ge", "Ge", "Ge", "Ge", "Ge", "Ge", "Ge", "Ge", "Ge", "Ge", "Ge", "Ge", "Rh", "Ge", "Ge", "Ge", "Ge", "Ge", "Ge", "Rh", "Rh", "Rh", "Rh", "Sn", "Sn", "Sn", "Sn", "Rh", "Rh", "Rh", "Rh", "Rh", "Rh", "Rh", "Rh", "Sn", "Sn", "Sn", "Sn", "Rh", "Rh", "Rh", "Rh", "Rh", "Rh", "Rh", "Rh", "Sn", "Sn", "Sn", "Sn", "Rh", "Rh", "Rh", "Rh", "Rh", "Rh", "Rh", "Rh", "Sn", "Sn", "Sn", "Sn", "Rh", "Rh"], "cartesian_positions_angstrom": [[2.717, 5.267, -15.218], [2.687, 1.494, -15.18], [7.078, 3.53, -14.379], [7.22, 7.4, -14.226], [1.823, 7.294, -14.018], [4.16, 3.369, -13.815], [4.396, 7.54, -13.777], [1.47, 3.649, -13.458], [5.86, 1.552, -13.117], [5.739, 5.394, -12.965], [2.564, 1.397, -12.339], [3.129, 5.41, -12.169], [0.326, 0.169, -12.05], [0.114, 5.729, -11.878], [7.871, 2.464, -11.607], [3.799, 7.596, -11.369], [3.883, 3.242, -11.313], [6.149, 7.896, -10.972], [1.829, 5.826, -10.118], [5.972, 2.351, -10.106], [1.664, 1.973, -10.045], [6.744, 5.803, -9.968], [1.934, 7.939, -8.674], [2.038, 3.945, -8.557], [5.999, 0.208, -8.57], [6.12, 4.061, -8.378], [3.951, 8.034, -7.212], [8.019, 8.014, -7.15], [4.02, 4.054, -7.103], [0.109, 3.978, -7.023], [4.005, 6.067, -5.695], [4.008, 2.002, -5.713], [0.003, 6.029, -5.676], [0.011, 1.957, -5.658], [6.02, 2.007, -4.257], [6.02, 6.02, -4.257], [2.007, 2.007, -4.257], [2.007, 6.02, -4.257], [6.02, 4.013, -2.838], [6.02, 8.027, -2.838], [2.007, 4.013, -2.838], [2.007, 8.027, -2.838], [0.0, 0.0, -1.419], [0.0, 4.013, -1.419], [4.013, 0.0, -1.419], [4.013, 4.013, -1.419], [0.0, 2.007, 0.0], [0.0, 6.02, 0.0], [4.013, 2.007, 0.0], [4.013, 6.02, 0.0], [2.007, 6.02, 1.419], [2.007, 2.007, 1.419], [6.02, 6.02, 1.419], [6.02, 2.007, 1.419], [2.007, 8.027, 2.838], [2.007, 4.013, 2.838], [6.02, 8.027, 2.838], [6.02, 4.013, 2.838], [4.013, 4.013, 4.257], [4.013, 0.0, 4.257], [8.027, 4.013, 4.257], [8.027, 0.0, 4.257], [4.008, 6.02, 5.679], [4.01, 2.006, 5.672], [8.026, 6.019, 5.739], [8.02, 2.006, 5.642], [1.978, 2.004, 7.061], [6.036, 2.004, 7.067], [5.969, 6.016, 7.155], [2.049, 6.017, 7.168], [5.978, 0.036, 8.541], [5.976, 3.969, 8.544], [2.03, 3.959, 8.549], [2.029, 0.047, 8.549], [8.011, 3.997, 9.909], [8.011, 0.003, 9.909], [4.008, 0.511, 9.958], [4.007, 3.49, 9.965], [8.013, 2.0, 11.28], [0.005, 6.013, 11.284], [4.084, 1.996, 11.926], [4.002, 4.666, 12.108], [4.002, 7.37, 12.108], [1.837, 2.007, 12.811], [1.821, 6.019, 12.934], [6.252, 6.017, 12.966], [6.296, 2.005, 12.98], [5.42, 0.008, 13.987], [5.418, 3.999, 13.988], [2.507, 0.044, 14.001], [2.506, 3.969, 14.002], [0.033, 3.992, 14.735], [0.034, 0.015, 14.735], [3.982, 2.003, 15.402], [3.99, 6.015, 15.457], [6.623, 6.016, 15.565], [6.617, 2.002, 15.598], [1.457, 6.017, 15.988], [1.457, 2.004, 16.038], [5.026, 8.03, 16.876], [5.026, 4.0, 16.879], [7.812, 4.017, 17.353], [7.811, 8.017, 17.352], [2.392, 4.011, 17.543], [2.391, 8.022, 17.541], [6.427, 2.004, 18.32], [6.421, 6.016, 18.31], [3.792, 2.001, 18.478], [3.793, 6.017, 18.474], [1.016, 2.002, 18.982], [1.024, 6.017, 18.97], [5.371, 4.015, 19.724], [5.375, 8.015, 19.723], [2.598, 4.01, 20.218], [2.603, 8.023, 20.221], [8.002, 4.022, 20.393], [8.001, 8.009, 20.391], [3.988, 2.012, 21.172], [3.99, 6.011, 21.17], [6.618, 2.008, 21.323], [6.607, 6.009, 21.397], [1.361, 2.002, 21.845], [1.365, 6.011, 21.847], [5.017, 4.007, 22.617], [5.03, 8.032, 22.589], [7.79, 4.024, 23.097], [7.795, 8.006, 23.048], [2.376, 4.013, 23.309], [2.428, 8.011, 23.246], [6.381, 2.006, 23.972], [6.398, 6.044, 24.1], [3.752, 2.021, 24.262], [3.792, 6.009, 24.196]]}, "structure_relaxed_in_r2scan": {"lattice_angstrom": [[8.027, 0.0, 0.0], [0.0, 8.027, 0.0], [-1.729, -3.482, 39.902]], "species": ["Rh", "Rh", "Rh", "Rh", "Sn", "Rh", "Rh", "Sn", "Sn", "Sn", "Rh", "Rh", "Ge", "Rh", "Rh", "Ge", "Ge", "Rh", "Ge", "Ge", "Ge", "Ge", "Ge", "Ge", "Ge", "Ge", "Ge", "Ge", "Ge", "Ge", "Ge", "Ge", "Ge", "Ge", "Ge", "Ge", "Ge", "Ge", "Ge", "Ge", "Ge", "Ge", "Ge", "Ge", "Ge", "Ge", "Ge", "Ge", "Ge", "Ge", "Ge", "Ge", "Ge", "Ge", "Ge", "Ge", "Ge", "Ge", "Ge", "Ge", "Ge", "Ge", "Ge", "Ge", "Ge", "Ge", "Ge", "Ge", "Ge", "Ge", "Ge", "Ge", "Ge", "Ge", "Ge", "Ge", "Ge", "Ge", "Ge", "Ge", "Rh", "Ge", "Ge", "Ge", "Ge", "Ge", "Ge", "Rh", "Rh", "Rh", "Rh", "Sn", "Sn", "Sn", "Sn", "Rh", "Rh", "Rh", "Rh", "Rh", "Rh", "Rh", "Rh", "Sn", "Sn", "Sn", "Sn", "Rh", "Rh", "Rh", "Rh", "Rh", "Rh", "Rh", "Rh", "Sn", "Sn", "Sn", "Sn", "Rh", "Rh", "Rh", "Rh", "Rh", "Rh", "Rh", "Rh", "Sn", "Sn", "Sn", "Sn", "Rh", "Rh"], "cartesian_positions_angstrom": [[2.744, 5.353, -15.206], [2.694, 1.552, -15.18], [7.072, 3.598, -14.322], [7.213, 7.43, -14.237], [1.805, 7.364, -14.016], [4.185, 3.405, -13.833], [4.386, 7.582, -13.786], [1.498, 3.672, -13.489], [5.895, 1.584, -13.12], [5.74, 5.452, -12.956], [2.564, 1.432, -12.36], [3.144, 5.412, -12.173], [0.332, 0.213, -12.015], [0.133, 5.798, -11.865], [7.9, 2.5, -11.588], [3.779, 7.605, -11.38], [3.912, 3.251, -11.316], [6.118, 7.89, -11.019], [1.857, 5.848, -10.122], [6.003, 2.27, -10.06], [1.67, 1.982, -10.035], [6.715, 5.808, -9.964], [1.945, 7.946, -8.662], [2.028, 3.971, -8.55], [5.999, 0.154, -8.578], [6.08, 4.044, -8.392], [3.961, 8.017, -7.205], [8.023, 7.988, -7.153], [4.0, 4.031, -7.082], [0.083, 3.97, -7.039], [4.006, 6.055, -5.693], [4.011, 1.979, -5.708], [-0.0, 6.016, -5.675], [0.005, 1.946, -5.671], [6.02, 2.007, -4.257], [6.02, 6.02, -4.257], [2.007, 2.007, -4.257], [2.007, 6.02, -4.257], [6.02, 4.013, -2.838], [6.02, 8.027, -2.838], [2.007, 4.013, -2.838], [2.007, 8.027, -2.838], [0.0, 0.0, -1.419], [0.0, 4.013, -1.419], [4.013, 0.0, -1.419], [4.013, 4.013, -1.419], [0.0, 2.007, 0.0], [0.0, 6.02, 0.0], [4.013, 2.007, 0.0], [4.013, 6.02, 0.0], [2.007, 6.02, 1.419], [2.007, 2.007, 1.419], [6.02, 6.02, 1.419], [6.02, 2.007, 1.419], [2.007, 8.027, 2.838], [2.007, 4.013, 2.838], [6.02, 8.027, 2.838], [6.02, 4.013, 2.838], [4.013, 4.013, 4.257], [4.013, 0.0, 4.257], [8.027, 4.013, 4.257], [8.027, 0.0, 4.257], [4.014, 6.02, 5.675], [4.012, 2.006, 5.682], [8.029, 6.019, 5.714], [8.019, 2.006, 5.659], [1.984, 2.005, 7.079], [6.03, 2.005, 7.095], [5.992, 6.018, 7.129], [2.038, 6.018, 7.132], [5.992, 0.013, 8.541], [5.99, 3.997, 8.542], [2.017, 3.989, 8.53], [2.017, 0.02, 8.53], [8.022, 4.004, 9.923], [8.023, 0.004, 9.925], [3.996, 0.334, 9.945], [3.995, 3.673, 9.947], [8.08, 2.005, 11.302], [0.005, 6.016, 11.323], [4.183, 2.002, 11.688], [3.959, 4.658, 12.155], [3.96, 7.375, 12.153], [2.021, 2.005, 12.749], [1.825, 6.017, 12.985], [6.232, 6.017, 13.01], [6.286, 2.005, 12.968], [5.428, 0.024, 13.997], [5.427, 3.984, 13.999], [2.477, 0.056, 14.061], [2.477, 3.953, 14.065], [0.008, 3.975, 14.763], [0.007, 0.033, 14.761], [3.962, 2.003, 15.435], [3.976, 6.019, 15.472], [6.596, 6.016, 15.628], [6.594, 2.005, 15.672], [1.418, 6.019, 15.939], [1.431, 2.002, 16.074], [5.017, 8.023, 16.896], [5.015, 4.013, 16.9], [7.82, 4.015, 17.39], [7.816, 8.022, 17.389], [2.395, 4.032, 17.524], [2.393, 8.005, 17.533], [6.41, 2.006, 18.35], [6.424, 6.016, 18.35], [3.786, 2.002, 18.514], [3.817, 6.022, 18.548], [1.01, 2.004, 18.996], [1.043, 6.021, 18.956], [5.386, 4.019, 19.759], [5.384, 8.019, 19.754], [2.604, 4.01, 20.192], [2.605, 8.021, 20.224], [8.026, 4.034, 20.409], [8.017, 8.003, 20.394], [4.002, 2.016, 21.201], [3.997, 6.003, 21.219], [6.623, 2.011, 21.336], [6.594, 6.014, 21.441], [1.393, 2.013, 21.856], [1.378, 6.007, 21.854], [5.014, 3.997, 22.659], [5.036, 8.038, 22.626], [7.786, 4.02, 23.092], [7.823, 8.012, 23.03], [2.365, 4.019, 23.336], [2.421, 8.013, 23.257], [6.391, 1.983, 23.997], [6.405, 6.059, 24.131], [3.76, 2.01, 24.275], [3.814, 6.018, 24.207]]}}, {"contact_face": "(001)", "contact_strains_percent": [2.3, 0.7], "area_angstrom2": 96.6, "formula": "Ge99Rh83Sn40", "electron_barrier_eV": 0.67, "hole_barrier_eV": -0.01, "interface_energy_J_per_m2": 0.33, "k_mesh": [6, 2, 1], "largest_force_eV_per_angstrom": 0.064, "relaxation_settled": true, "thickest_mixed_layer_angstrom": 1.6, "contact_atoms": 123, "contact_atoms_over_3.6_angstrom_from_the_semiconductors": 85, "structure_from_the_learned_potential": {"lattice_angstrom": [[4.013, 4.013, 0.0], [-12.04, 12.04, 0.0], [-1.731, 0.518, 43.952]], "species": ["Rh", "Rh", "Rh", "Rh", "Sn", "Sn", "Sn", "Sn", "Rh", "Rh", "Rh", "Rh", "Rh", "Rh", "Rh", "Rh", "Sn", "Sn", "Sn", "Sn", "Rh", "Rh", "Ge", "Ge", "Ge", "Ge", "Rh", "Rh", "Rh", "Ge", "Ge", "Ge", "Ge", "Ge", "Ge", "Ge", "Ge", "Ge", "Ge", "Ge", "Ge", "Ge", "Ge", "Ge", "Ge", "Ge", "Ge", "Ge", "Ge", "Ge", "Ge", "Ge", "Ge", "Ge", "Ge", "Ge", "Ge", "Ge", "Ge", "Ge", "Ge", "Ge", "Ge", "Ge", "Ge", "Ge", "Ge", "Ge", "Ge", "Ge", "Ge", "Ge", "Ge", "Ge", "Ge", "Ge", "Ge", "Ge", "Ge", "Ge", "Ge", "Ge", "Ge", "Ge", "Ge", "Ge", "Ge", "Ge", "Ge", "Ge", "Ge", "Ge", "Ge", "Ge", "Ge", "Ge", "Ge", "Ge", "Ge", "Ge", "Ge", "Ge", "Ge", "Ge", "Ge", "Ge", "Ge", "Ge", "Ge", "Ge", "Ge", "Ge", "Ge", "Ge", "Ge", "Ge", "Ge", "Ge", "Ge", "Ge", "Rh", "Rh", "Rh", "Rh", "Ge", "Ge", "Ge", "Ge", "Rh", "Rh", "Sn", "Sn", "Sn", "Sn", "Rh", "Rh", "Rh", "Rh", "Rh", "Rh", "Rh", "Rh", "Sn", "Sn", "Sn", "Sn", "Rh", "Rh", "Rh", "Rh", "Rh", "Rh", "Rh", "Rh", "Sn", "Sn", "Sn", "Sn", "Rh", "Rh", "Rh", "Rh", "Rh", "Rh", "Rh", "Rh", "Sn", "Sn", "Sn", "Sn", "Rh", "Rh", "Rh", "Rh", "Rh", "Rh", "Rh", "Rh", "Sn", "Sn", "Sn", "Sn", "Rh", "Rh", "Rh", "Rh", "Rh", "Rh", "Rh", "Rh", "Sn", "Sn", "Sn", "Sn", "Rh", "Rh", "Rh", "Rh", "Rh", "Rh", "Rh", "Rh", "Sn", "Sn", "Sn", "Sn", "Rh", "Rh", "Rh", "Rh", "Rh", "Rh", "Rh", "Rh", "Sn", "Sn", "Sn", "Sn", "Rh", "Rh", "Rh", "Rh"], "cartesian_positions_angstrom": [[-9.365, 13.642, -15.599], [-6.291, 10.608, -15.575], [-0.38, 4.656, -15.509], [-3.34, 7.524, -15.427], [-11.422, 11.525, -15.28], [-8.446, 8.535, -15.254], [-2.463, 2.519, -15.223], [-5.456, 5.522, -15.156], [0.036, 1.947, -14.332], [-8.893, 11.022, -14.281], [-2.967, 4.982, -14.093], [-6.048, 8.082, -14.09], [-4.032, 9.961, -14.002], [2.0, 3.866, -13.988], [-6.984, 13.018, -13.922], [-1.018, 6.966, -13.807], [-9.424, 13.497, -12.976], [-6.55, 10.491, -12.935], [-0.402, 4.496, -12.876], [-3.513, 7.54, -12.748], [-2.186, 2.493, -12.434], [-5.665, 5.773, -12.354], [-0.435, 0.54, -12.386], [-3.553, 11.503, -12.235], [-9.973, 10.327, -12.246], [-3.933, 4.157, -12.003], [-5.664, 12.128, -11.101], [1.584, 3.993, -10.981], [-10.612, 12.404, -10.926], [-0.382, 2.529, -10.552], [0.726, 6.149, -10.151], [-1.832, 6.028, -10.072], [-2.435, 9.91, -10.018], [-5.048, 10.002, -9.936], [-6.776, 14.033, -9.82], [-9.257, 14.08, -9.76], [-5.958, 8.002, -8.693], [-2.046, 3.945, -8.659], [-5.899, 11.936, -8.574], [-2.03, 7.954, -8.523], [1.969, 4.035, -8.501], [-10.066, 11.986, -8.469], [-7.922, 8.106, -7.154], [-7.966, 11.976, -7.156], [-4.031, 7.982, -7.123], [-0.002, 8.056, -7.118], [-0.071, 3.974, -7.117], [-0.03, 0.1, -7.072], [-8.013, 10.038, -5.659], [-8.029, 14.048, -5.728], [-4.015, 6.018, -5.665], [-4.005, 10.053, -5.731], [-0.003, 2.045, -5.628], [-0.009, 6.019, -5.709], [-2.007, 10.033, -4.257], [-6.02, 10.033, -4.257], [2.007, 6.02, -4.257], [-2.007, 6.02, -4.257], [-6.02, 14.047, -4.257], [2.007, 2.007, -4.257], [-6.02, 8.027, -2.838], [-6.02, 12.04, -2.838], [-2.007, 4.013, -2.838], [-2.007, 8.027, -2.838], [-10.033, 12.04, -2.838], [2.007, 4.013, -2.838], [0.0, 8.027, -1.419], [-4.013, 8.027, -1.419], [4.013, 4.013, -1.419], [0.0, 4.013, -1.419], [-4.013, 12.04, -1.419], [-8.027, 12.04, -1.419], [-4.013, 6.02, 0.0], [-4.013, 10.033, 0.0], [0.0, 2.007, 0.0], [0.0, 6.02, 0.0], [-8.027, 10.033, 0.0], [-8.027, 14.047, 0.0], [2.007, 6.02, 1.419], [-2.007, 6.02, 1.419], [-6.02, 14.047, 1.419], [2.007, 2.007, 1.419], [-2.007, 10.033, 1.419], [-6.02, 10.033, 1.419], [-2.007, 4.013, 2.838], [-2.007, 8.027, 2.838], [-10.033, 12.04, 2.838], [2.007, 4.013, 2.838], [-6.02, 8.027, 2.838], [-6.02, 12.04, 2.838], [4.013, 4.013, 4.257], [0.0, 4.013, 4.257], [-4.013, 12.04, 4.257], [-8.027, 12.04, 4.257], [0.0, 8.027, 4.257], [-4.013, 8.027, 4.257], [-0.002, 2.015, 5.723], [-0.056, 6.01, 5.754], [-8.035, 10.03, 5.639], [-7.995, 14.053, 5.67], [-4.039, 6.013, 5.63], [-3.987, 10.037, 5.71], [-6.059, 10.062, 7.052], [-5.98, 14.042, 7.093], [-9.978, 14.065, 7.107], [-5.945, 5.996, 7.133], [1.983, 5.98, 7.192], [-2.165, 6.031, 7.167], [-5.938, 8.062, 8.464], [-9.872, 12.036, 8.483], [-5.993, 12.045, 8.516], [-2.254, 4.008, 8.596], [2.151, 3.969, 8.661], [-2.162, 8.038, 8.644], [-3.952, 11.617, 9.786], [-0.231, 4.449, 9.832], [-0.213, 6.984, 9.914], [-11.772, 12.209, 10.001], [-7.939, 12.262, 10.009], [-4.244, 9.032, 10.113], [1.277, 2.599, 10.664], [-2.094, 8.114, 11.16], [-2.619, 4.098, 11.286], [-7.98, 14.243, 11.472], [-7.076, 9.199, 11.554], [-3.435, 6.279, 11.9], [-0.468, 3.207, 12.137], [-9.999, 12.876, 12.132], [-8.081, 11.27, 12.276], [-4.974, 8.195, 12.337], [2.604, 3.97, 12.804], [-6.064, 13.022, 12.793], [-3.121, 10.103, 12.807], [-0.3, 6.801, 12.897], [-4.703, 5.386, 13.704], [-1.826, 2.363, 13.826], [-7.646, 8.541, 13.789], [-10.84, 11.469, 13.834], [-2.695, 7.435, 14.066], [-5.63, 10.576, 14.047], [0.208, 4.44, 14.141], [-8.747, 13.493, 14.198], [-2.241, 4.982, 15.114], [-8.094, 11.055, 15.093], [0.804, 1.948, 15.131], [-5.125, 8.116, 15.1], [2.914, 4.054, 15.422], [-5.984, 13.171, 15.42], [-3.014, 10.217, 15.416], [-0.126, 7.123, 15.487], [-1.179, 3.002, 16.523], [-4.226, 6.049, 16.471], [-7.169, 9.028, 16.557], [-10.136, 12.003, 16.506], [0.935, 5.107, 16.777], [-2.131, 8.146, 16.756], [-5.077, 11.118, 16.735], [-8.042, 14.132, 16.774], [-1.538, 5.671, 17.719], [-4.548, 8.677, 17.748], [-7.519, 11.674, 17.739], [1.501, 2.643, 17.72], [-3.525, 3.669, 18.149], [-6.535, 6.672, 18.156], [-9.522, 9.683, 18.154], [-0.501, 0.651, 18.127], [-1.072, 3.107, 19.146], [-4.083, 6.111, 19.124], [-7.082, 9.12, 19.181], [-10.097, 12.138, 19.143], [0.822, 5.0, 19.383], [-2.184, 8.002, 19.379], [-5.181, 11.022, 19.37], [-8.196, 14.028, 19.384], [-2.038, 5.158, 20.484], [-5.029, 8.146, 20.503], [-8.051, 11.178, 20.489], [0.981, 2.147, 20.478], [-0.134, 7.052, 20.722], [-3.139, 10.055, 20.725], [-6.145, 13.066, 20.72], [2.88, 4.045, 20.705], [-1.699, 2.479, 21.716], [-4.699, 5.49, 21.717], [-7.709, 8.492, 21.738], [-10.729, 11.503, 21.71], [0.303, 4.49, 22.111], [-2.696, 7.497, 22.121], [-5.696, 10.494, 22.109], [-8.719, 13.508, 22.109], [-2.143, 5.049, 23.12], [-5.144, 8.056, 23.136], [-8.144, 11.052, 23.114], [0.868, 2.039, 23.106], [-0.042, 7.174, 23.353], [-3.015, 10.16, 23.357], [-6.031, 13.168, 23.349], [2.975, 4.156, 23.336], [-1.181, 2.995, 24.444], [-4.204, 5.988, 24.457], [-7.196, 9.009, 24.48], [-10.194, 12.03, 24.422], [0.927, 5.127, 24.679], [-2.095, 8.108, 24.718], [-5.072, 11.111, 24.677], [-8.077, 14.153, 24.665], [-1.529, 5.668, 25.707], [-4.548, 8.654, 25.734], [-7.506, 11.7, 25.673], [1.515, 2.683, 25.664], [-3.553, 3.654, 26.119], [-6.565, 6.636, 26.129], [-9.509, 9.676, 26.102], [-0.497, 0.672, 26.079], [-1.078, 3.159, 27.049], [-4.116, 6.105, 27.075], [-7.049, 9.078, 27.112], [-10.058, 12.146, 27.021], [0.839, 5.024, 27.314], [-2.218, 8.03, 27.36], [-5.161, 11.014, 27.303], [-8.172, 14.038, 27.29]]}, "structure_relaxed_in_r2scan": {"lattice_angstrom": [[4.013, 4.013, 0.0], [-12.04, 12.04, 0.0], [-1.707, 0.539, 43.927]], "species": ["Rh", "Rh", "Rh", "Rh", "Sn", "Sn", "Sn", "Sn", "Rh", "Rh", "Rh", "Rh", "Rh", "Rh", "Rh", "Rh", "Sn", "Sn", "Sn", "Sn", "Rh", "Rh", "Ge", "Ge", "Ge", "Ge", "Rh", "Rh", "Rh", "Ge", "Ge", "Ge", "Ge", "Ge", "Ge", "Ge", "Ge", "Ge", "Ge", "Ge", "Ge", "Ge", "Ge", "Ge", "Ge", "Ge", "Ge", "Ge", "Ge", "Ge", "Ge", "Ge", "Ge", "Ge", "Ge", "Ge", "Ge", "Ge", "Ge", "Ge", "Ge", "Ge", "Ge", "Ge", "Ge", "Ge", "Ge", "Ge", "Ge", "Ge", "Ge", "Ge", "Ge", "Ge", "Ge", "Ge", "Ge", "Ge", "Ge", "Ge", "Ge", "Ge", "Ge", "Ge", "Ge", "Ge", "Ge", "Ge", "Ge", "Ge", "Ge", "Ge", "Ge", "Ge", "Ge", "Ge", "Ge", "Ge", "Ge", "Ge", "Ge", "Ge", "Ge", "Ge", "Ge", "Ge", "Ge", "Ge", "Ge", "Ge", "Ge", "Ge", "Ge", "Ge", "Ge", "Ge", "Ge", "Ge", "Ge", "Ge", "Rh", "Rh", "Rh", "Rh", "Ge", "Ge", "Ge", "Ge", "Rh", "Rh", "Sn", "Sn", "Sn", "Sn", "Rh", "Rh", "Rh", "Rh", "Rh", "Rh", "Rh", "Rh", "Sn", "Sn", "Sn", "Sn", "Rh", "Rh", "Rh", "Rh", "Rh", "Rh", "Rh", "Rh", "Sn", "Sn", "Sn", "Sn", "Rh", "Rh", "Rh", "Rh", "Rh", "Rh", "Rh", "Rh", "Sn", "Sn", "Sn", "Sn", "Rh", "Rh", "Rh", "Rh", "Rh", "Rh", "Rh", "Rh", "Sn", "Sn", "Sn", "Sn", "Rh", "Rh", "Rh", "Rh", "Rh", "Rh", "Rh", "Rh", "Sn", "Sn", "Sn", "Sn", "Rh", "Rh", "Rh", "Rh", "Rh", "Rh", "Rh", "Rh", "Sn", "Sn", "Sn", "Sn", "Rh", "Rh", "Rh", "Rh", "Rh", "Rh", "Rh", "Rh", "Sn", "Sn", "Sn", "Sn", "Rh", "Rh", "Rh", "Rh"], "cartesian_positions_angstrom": [[-9.37, 13.629, -15.569], [-6.29, 10.592, -15.548], [-0.416, 4.641, -15.476], [-3.335, 7.53, -15.429], [-11.431, 11.512, -15.251], [-8.434, 8.516, -15.214], [-2.483, 2.505, -15.203], [-5.46, 5.522, -15.142], [0.038, 1.922, -14.31], [-8.889, 11.023, -14.274], [-2.974, 4.976, -14.101], [-6.017, 8.096, -14.07], [-4.027, 9.976, -13.966], [1.969, 3.842, -13.89], [-6.99, 13.016, -13.898], [-1.012, 6.995, -13.764], [-9.422, 13.478, -12.954], [-6.556, 10.484, -12.898], [-0.402, 4.566, -12.83], [-3.505, 7.549, -12.75], [-2.15, 2.565, -12.469], [-5.623, 5.786, -12.368], [-0.431, 0.54, -12.328], [-3.52, 11.524, -12.207], [-9.929, 10.312, -12.22], [-3.888, 4.193, -11.935], [-5.654, 12.117, -11.093], [1.599, 4.124, -10.921], [-10.588, 12.361, -10.926], [-0.398, 2.584, -10.543], [0.715, 6.27, -10.142], [-1.842, 5.988, -10.039], [-2.47, 9.892, -10.01], [-5.078, 9.958, -9.946], [-6.739, 14.015, -9.768], [-9.225, 14.07, -9.792], [-5.971, 7.968, -8.681], [-2.037, 3.945, -8.605], [-5.91, 11.892, -8.544], [-2.042, 7.946, -8.513], [1.969, 3.962, -8.484], [-10.07, 12.014, -8.454], [-7.929, 8.101, -7.14], [-7.975, 11.988, -7.137], [-4.039, 7.984, -7.109], [-0.012, 8.051, -7.109], [-0.063, 3.973, -7.089], [-0.036, 0.08, -7.058], [-8.019, 10.038, -5.653], [-8.029, 14.046, -5.711], [-4.019, 6.014, -5.658], [-4.009, 10.046, -5.725], [-0.001, 2.033, -5.619], [-0.006, 6.024, -5.699], [-2.007, 10.033, -4.257], [-6.02, 10.033, -4.257], [2.007, 6.02, -4.257], [-2.007, 6.02, -4.257], [-6.02, 14.047, -4.257], [2.007, 2.007, -4.257], [-6.02, 8.027, -2.838], [-6.02, 12.04, -2.838], [-2.007, 4.013, -2.838], [-2.007, 8.027, -2.838], [-10.033, 12.04, -2.838], [2.007, 4.013, -2.838], [0.0, 8.027, -1.419], [-4.013, 8.027, -1.419], [4.013, 4.013, -1.419], [0.0, 4.013, -1.419], [-4.013, 12.04, -1.419], [-8.027, 12.04, -1.419], [-4.013, 6.02, 0.0], [-4.013, 10.033, 0.0], [0.0, 2.007, 0.0], [0.0, 6.02, 0.0], [-8.027, 10.033, 0.0], [-8.027, 14.047, 0.0], [2.007, 6.02, 1.419], [-2.007, 6.02, 1.419], [-6.02, 14.047, 1.419], [2.007, 2.007, 1.419], [-2.007, 10.033, 1.419], [-6.02, 10.033, 1.419], [-2.007, 4.013, 2.838], [-2.007, 8.027, 2.838], [-10.033, 12.04, 2.838], [2.007, 4.013, 2.838], [-6.02, 8.027, 2.838], [-6.02, 12.04, 2.838], [4.013, 4.013, 4.257], [0.0, 4.013, 4.257], [-4.013, 12.04, 4.257], [-8.027, 12.04, 4.257], [0.0, 8.027, 4.257], [-4.013, 8.027, 4.257], [-0.005, 2.02, 5.716], [-0.076, 6.019, 5.729], [-8.035, 10.031, 5.631], [-8.01, 14.054, 5.663], [-4.032, 6.011, 5.616], [-3.98, 10.042, 5.709], [-6.052, 10.074, 7.035], [-5.995, 14.044, 7.065], [-9.99, 14.059, 7.116], [-5.923, 6.002, 7.123], [1.956, 6.019, 7.138], [-2.162, 6.053, 7.15], [-5.954, 8.078, 8.432], [-9.883, 12.015, 8.489], [-6.002, 12.058, 8.489], [-2.231, 4.028, 8.576], [2.172, 4.02, 8.588], [-2.214, 8.049, 8.634], [-3.951, 11.604, 9.744], [-0.15, 4.458, 9.715], [-0.228, 6.988, 9.843], [-11.822, 12.19, 9.971], [-7.941, 12.263, 9.998], [-4.246, 9.014, 10.087], [1.282, 2.467, 10.554], [-2.124, 8.062, 11.182], [-2.546, 4.065, 11.187], [-7.99, 14.24, 11.465], [-7.079, 9.17, 11.517], [-3.4, 6.218, 11.905], [-0.369, 3.255, 12.055], [-9.957, 12.881, 12.13], [-8.026, 11.285, 12.305], [-4.972, 8.182, 12.349], [2.688, 3.997, 12.833], [-6.049, 13.04, 12.815], [-3.141, 10.082, 12.816], [-0.264, 6.858, 12.85], [-4.727, 5.413, 13.688], [-1.777, 2.43, 13.72], [-7.633, 8.533, 13.76], [-10.802, 11.481, 13.801], [-2.684, 7.436, 14.098], [-5.636, 10.57, 14.086], [0.291, 4.467, 14.09], [-8.71, 13.51, 14.207], [-2.191, 4.989, 15.084], [-8.11, 11.043, 15.111], [0.842, 1.991, 15.115], [-5.137, 8.07, 15.099], [2.98, 4.082, 15.43], [-5.975, 13.145, 15.438], [-3.046, 10.188, 15.425], [-0.082, 7.128, 15.446], [-1.184, 2.975, 16.482], [-4.22, 5.986, 16.46], [-7.202, 8.976, 16.544], [-10.18, 12.003, 16.497], [0.935, 5.093, 16.752], [-2.116, 8.105, 16.744], [-5.102, 11.077, 16.753], [-8.049, 14.111, 16.788], [-1.533, 5.639, 17.685], [-4.54, 8.644, 17.705], [-7.531, 11.654, 17.714], [1.497, 2.64, 17.694], [-3.538, 3.634, 18.158], [-6.537, 6.636, 18.175], [-9.542, 9.667, 18.184], [-0.52, 0.635, 18.16], [-1.087, 3.084, 19.114], [-4.09, 6.082, 19.104], [-7.094, 9.09, 19.154], [-10.107, 12.118, 19.125], [0.802, 4.971, 19.37], [-2.201, 7.964, 19.373], [-5.203, 10.99, 19.389], [-8.221, 14.011, 19.393], [-2.017, 5.159, 20.474], [-5.023, 8.142, 20.486], [-8.046, 11.166, 20.482], [0.992, 2.153, 20.466], [-0.123, 7.05, 20.723], [-3.131, 10.041, 20.727], [-6.147, 13.059, 20.728], [2.88, 4.05, 20.72], [-1.689, 2.482, 21.689], [-4.689, 5.482, 21.695], [-7.708, 8.483, 21.709], [-10.728, 11.502, 21.687], [0.311, 4.494, 22.134], [-2.69, 7.496, 22.14], [-5.7, 10.486, 22.133], [-8.715, 13.506, 22.132], [-2.13, 5.049, 23.11], [-5.138, 8.049, 23.118], [-8.148, 11.055, 23.107], [0.878, 2.043, 23.096], [-0.019, 7.174, 23.356], [-3.01, 10.167, 23.356], [-6.027, 13.17, 23.35], [2.992, 4.163, 23.347], [-1.186, 2.978, 24.444], [-4.208, 5.971, 24.448], [-7.206, 8.995, 24.466], [-10.219, 12.007, 24.423], [0.925, 5.111, 24.709], [-2.093, 8.098, 24.726], [-5.084, 11.101, 24.696], [-8.091, 14.135, 24.684], [-1.532, 5.648, 25.684], [-4.554, 8.638, 25.692], [-7.531, 11.687, 25.658], [1.501, 2.661, 25.653], [-3.554, 3.651, 26.141], [-6.577, 6.63, 26.147], [-9.514, 9.657, 26.132], [-0.513, 0.664, 26.108], [-1.08, 3.155, 27.053], [-4.129, 6.096, 27.066], [-7.065, 9.062, 27.103], [-10.055, 12.141, 27.019], [0.824, 5.017, 27.345], [-2.241, 8.008, 27.347], [-5.192, 10.986, 27.307], [-8.159, 14.033, 27.302]]}}], "notes_on_the_results": {"notes": ["the chemical potentials given are in the middle of the range that the two crystals allow; the search could add or remove atoms at those, as if from a reservoir, and the interface energy includes what that gained; had the two crystals been their only source, with pure elements left over, the same cells would give about 0.3 J/m², or less if those elements reacted in turn", "at hole barriers under 0.02 eV the Fermi level is inside r²SCAN's own valence band, whose holes may hold the barrier up", "in 1 of its 2 cells the two crystals have mixed, so the interface isn't abrupt: the barrier there is that of the mixed layer found, and not of the contact's own crystal and face, and the interface energy includes the heat of that reaction, as far as this thin cell and short search let it go"]}, "run_times": ["structure search with the learned potential PET-MAD, 2 runs (133 to 222 atoms): 538 to 717 s each on 16 vCPUs (Intel Xeon).", "r²SCAN relaxation in our DFT code (133 atoms): 185 s on 16 vCPUs (AMD EPYC).", "r²SCAN single point in our DFT code (133 atoms): 953 s on 16 vCPUs (AMD EPYC).", "r²SCAN relaxation in our DFT code (222 atoms): 767 s on 60 vCPUs (AMD EPYC).", "r²SCAN single point in our DFT code (222 atoms): 282 s on 60 vCPUs (AMD EPYC)."]}